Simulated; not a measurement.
{"reaction": "[VF₂(H₂O)₄]⁺ + e⁻ ⇌ [VF₂(H₂O)₄]", "what": "Reduction of V(III) with 2 × fluoride, at a net charge of +1, to V(II), with no proton", "ligand": {"name": "fluoride", "as_a_neutral_molecule": "HF", "SMILES_without_its_movable_protons,_and_with_its_donors_numbered": "[F-:1]"}, "about": "An equilibrium in water at 25 °C and infinite dilution, of the sort that decides what wet etches, cleans and polishes dissolve and keep in solution. A complex here has one central atom, and is given in its lowest form found, with whatever number of bound waters that has. Ions and ligands are crossed to fill series, so many of these species would really precipitate, polymerise or react further, or form too slowly to be seen, and none of that is considered.", "series": ["Reduction of M(III) with 2 × fluoride, at a net charge of +1, to M(II), with no proton", "Reduction of V(III) with 2 × L, at a net charge of +1, to V(II), with no proton", "Reduction of V(III) with n × fluoride, at a net charge of +3 − n, to V(II), with no proton", "Reduction of V(III) with 2 × fluoride, at a net charge of q, to V(II), with no proton"], "method": {"solvent": "There are two models of the water, both inside a continuum. The fuller one gives each solute 12 explicit outer waters, beyond any that are bound to its centre. The other has no outer waters. The continuum has no hydrogen bonds, and hydrates small or highly charged ions too weakly, so without outer waters a reaction that neutralises charge is often too favourable by many powers of ten.", "structures": "The learned potential OrbMol-v2, with a cheap continuum and corrections from DFT, searched the number of bound waters, the donors, the protons' places, the shape and the conformation. The lowest forms were then relaxed in B3LYP-D4 by PySCF, in C-PCM water with SMD's radii, with def2-SVP on H to F, def2-TZVP on heavier atoms (less the main groups' f functions), and diffuse functions on N, chalcogens and halogens. They were ranked by their free energy in ωB97M-V, the main method, less 8 kJ/mol for each bound water, which is our estimate of its gain from outer waters. The lowest was given outer waters, as were any close second and any likely form with one or two more bound waters, which may last only among outer ones. The lowest of those was then taken, by that method and the potential's vibrations, or by DFT's own where those were in doubt. It's used in every method. The model with no outer waters uses the form from which that cluster was begun, which needn't be its own lowest. Except under its clusters, a species is described below as it is with no outer waters.", "outer_waters": "The learned potential searched about 250 arrangements of the outer waters on that form, and B3LYP-D4 relaxed the whole of the likeliest cluster in which the solute keeps its protons and ligands. Its vibrations are from one-sided differences of DFT's forces, less the potential's estimate of their anharmonic error. A solute X has the chemical potential of X(H₂O)₁₂, less that of (H₂O)₁₂ at a twelfth of the liquid's concentration. One minimum so stands for the liquid's many arrangements. Bound waters may come off as it relaxes, which leaves more than 12 outer ones, and those further ones are subtracted at water's own chemical potential. The solute's conformation isn't searched again among the waters, so it may keep an inner hydrogen bond that they would really open. A free ligand, or an ion with only water's ligands, usually has the mean of two or three independent searches. Any CCSD(T) value with outer waters is ωB97M-V's, plus what CCSD(T) changes in the reaction without them, in which each proton is for this counted as H₃O⁺ less H₂O. There is none if a species has another form among the waters.", "free_energies": "All methods share the terms for nuclear motion: a rigid rotor with B3LYP-D4's unscaled harmonic vibrations, from differences of its forces, with Grimme's free-rotor entropy for modes under about 100 cm⁻¹. Small imaginary wavenumbers, which waters' nearly free turns often give, count as real. The terms include the spin's multiplicity and the symmetry number, which for a complex and its clusters is that of its donors on the nearest ideal polyhedron, halved if it's chiral and its ligand isn't. A linear complex has the whole molecule's, if that is larger. Other forms, conformers and orbital degeneracy aren't counted. Solutes are at 1 mol/L, and water is the pure liquid.", "stand_ins": "So it searched again, with a closed-shell element standing in for the centre, for the outer waters of [VF₂(H₂O)₄]. DFT relaxed both results with the real element, and the second was taken if it was clearly lower or a new form.", "energies": "Final energies are single points by PySCF, in the def2-TZVPD basis with density fitting, in SMD's continuum of water at 25 °C, with SMD18's radii for Br and I and at least 2 Å for each metal. Elements past Kr have def2's scalar-relativistic core potentials, and there is no other relativity, no spin–orbit coupling and no counterpoise correction. The second continuum is C-PCM, with 1.2 times the van der Waals radii (1.32 Å for H, and at least 2.4 Å for metals) and no surface tensions. The values in a vacuum are on the same structures. There most ions with two or more negative charges don't bind their last electrons, which only the basis holds in. Open shells are unrestricted. Several fillings of the centre's open shell were tried where its levels lie close.", "water": "With outer waters, a water molecule's chemical potential is the step from (H₂O)₁₂ to (H₂O)₁₃, by the means of about 16 searches of each. Without them, it's that of one molecule in the continuum, at 55.34 mol/L.", "protons": "With outer waters, the proton's chemical potential is calculated, as the step from (H₂O)₁₂ to H⁺(H₂O)₁₂. Without them it isn't calculated: its hydration free energy is −1112.5 kJ/mol, which Tissandier and colleagues derived from measurements (as given by Kelly, Cramer and Truhlar, J. Phys. Chem. B 111, 408).", "electrons": "The electron is at the standard hydrogen electrode, with H₂ gas at 1 bar calculated in the same method.", "properties": "Charges, spins and Wiberg's bond orders are of ωB97M-V's orbitals in SMD, in intrinsic atomic orbitals that are built on the free atoms' Hartree–Fock orbitals. The frontier levels are that calculation's too, where the lowest empty one is often a diffuse state, and the dipole is about the centre of mass.", "tests": "Of 464 species that were searched again with twice the starts, 13 came out over 14 kJ/mol lower with outer waters, which is 2.5 powers of ten in a constant, and 13 as much higher. The largest fall was 25 kJ/mol. Of 925 searches of outer waters on ions that had several, 1 ended over 25 kJ/mol above their middle one, or the lower of two. Such a stray is left out, but wouldn't be noticed in a complex with a ligand, which nearly always has only one. In 189 reactions with no outer waters, ωB97M-V/def2-QZVPPD was 2.9 kJ/mol from the main method on average (4.2% of their free energies' mean size). In 189 reactions with no outer waters, ωB97M-V by Psi4 was 0.9 kJ/mol from the main method on average (1.3% of their free energies' mean size).", "runs": "The runs below include those on rival forms, whose warnings needn't apply to the forms that are used."}, "results": [{"model": "with 12 outer waters", "equation": "[VF₂(H₂O)₄]⁺ + e⁻ ⇌ [VF₂(H₂O)₄]", "known_error": "Against 76 potentials that were measured, or follow from measured constants, ωB97M-V's values with 12 outer waters were 0.20 V off on average (34% of their mean size), with a mean error of +0.12. The other methods' average misses were: PBE0-D3(BJ) 0.19, r²SCAN-D4 0.31, CCSD(T) 0.08 (on 12). Between like-charged cases that differ only in the ion or the ligand, the 104 changes were off by 35% of their measured mean size, and 96% of the 83 of 0.2 V or more had the right sign. Within one oxidation state, the 46 changes were off by 14% of their measured mean size, and 100% of the 35 of 0.2 V or more had the right sign. The check of ωB97M-V, whose marks were 0.3 V, 50% and 85%, was passed. For the 4 with this case's charges, the mean error was +0.19. For the 4 with this ion, the mean error was +0.07. Too few have this ligand to give an error for those.", "scatter": "Independent searches of one solute's outer waters scatter by about 6 kJ/mol, which here is a standard deviation of about 0.08 in the value.", "standard potential against the hydrogen electrode, in V": {"ωB97M-V": -0.56, "PBE0-D3(BJ)": -0.56, "r²SCAN-D4": -0.79}, "agreement": "The 3 methods agree in sign, and span 0.23, or 41% of ωB97M-V's value. They share the structures and the model of the water, whose errors aren't in that spread."}, {"model": "with no outer waters", "equation": "[VF₂(H₂O)₄]⁺ + e⁻ ⇌ [VF₂(H₂O)₄]", "known_error": "Against 76 potentials that were measured, or follow from measured constants, ωB97M-V's values with no outer waters were 0.47 V off on average (83% of their mean size), with a mean error of +0.43. The other methods' average misses were: PBE0-D3(BJ) 0.36, r²SCAN-D4 0.27, LC-ωPBE-D3(BJ) 0.44, CCSD(T) 0.29 (on 12). Between like-charged cases that differ only in the ion or the ligand, the 104 changes were off by 29% of their measured mean size, and 99% of the 83 of 0.2 V or more had the right sign. Within one oxidation state, the 46 changes were off by 18% of their measured mean size, and 100% of the 35 of 0.2 V or more had the right sign. The check of ωB97M-V, whose marks were 0.3 V, 50% and 85%, was missed. For the 4 with this case's charges, the mean error was +0.48. For the 4 with this ion, the mean error was +0.40. Too few have this ligand to give an error for those.", "standard potential against the hydrogen electrode, in V": {"ωB97M-V": -0.68, "PBE0-D3(BJ)": -0.89, "r²SCAN-D4": -1.13, "LC-ωPBE-D3(BJ)": -0.78}, "agreement": "The 4 methods agree in sign, and span 0.45, or 66% of ωB97M-V's value. They share the structures and the model of the water, whose errors aren't in that spread.", "in_another_continuum": {"ωB97M-V in C-PCM": -0.54}}], "free_energy's_parts_kJ_per_mol, with H₂ as the reductant": {"ωB97M-V energy in a vacuum": 1079.6, "ωB97M-V SMD solvation": 130.8, "the protons' cited hydration": -1112.5, "B3LYP-D4 nuclear motion, with spin and symmetry": -32.2, "total with no outer waters": 65.7, "ωB97M-V change to the model with outer waters": -11.4, "total with 12 outer waters": 54.3}, "species": [{"species": "[VF₂(H₂O)₄]⁺", "spin": "triplet", "spins_tried": ["triplet"], "ωB97M-V_⟨S²⟩": 2.005, "coordination_number": 6, "shape": "octahedral", "opposite_each_other": ["F and H₂O", "F and H₂O", "H₂O and H₂O"], "bonds_to_the_centre": [{"donor": "F", "B3LYP-D4_lengths_Å": [1.83, 1.835], "ωB97M-V_bond_orders": [0.65, 0.64]}, {"donor": "H₂O", "B3LYP-D4_lengths_Å": [2.081, 2.104, 2.104, 2.134], "ωB97M-V_bond_orders": [0.3, 0.29, 0.3, 0.26]}], "ωB97M-V_charges_e": {"V": 1.54, "F, on average": -0.61, "H₂O, on average": 0.17}, "ωB97M-V_spin_on_the_centre": 1.94, "most_positive_proton": {"on": "O", "ωB97M-V_charge_e": 0.446, "B3LYP-D4_bond_length_Å": 0.972}, "ωB97M-V_levels_eV": {"highest filled": -9.709, "lowest empty": 0.011}, "ωB97M-V_dipole_D": 11.58, "ωB97M-V_SMD_solvation_energy_kJ_per_mol": -381.3, "B3LYP-D4_zero_point_energy_kJ_per_mol": 269.7, "symmetry_number": 2, "searched": {"relaxations by the learned potential": 132, "constitutions ranked by DFT": 7, "forms that DFT began to relax": 6}, "B3LYP-D4_harmonic_wavenumbers_cm⁻¹": "67i 62 86 95 127 135 148 156 172 181 191 205 220 290 335 344 386 394 411 430 466 559 583 612 624 628 656 1574 1577 1581 1585 3736 3738 3740 3742 3806 3810 3816 3816", "B3LYP-D4_atoms_Å": "V 0.000 0.000 0.000; F 0.893 -1.534 -0.467; F -0.302 -0.314 1.778; O 0.300 0.624 -2.018; O -0.997 1.827 0.036; O -1.866 -0.834 -0.500; O 1.804 0.976 0.467; H 0.676 -0.038 -2.621; H -0.456 1.018 -2.486; H -1.938 1.852 0.278; H -0.575 2.603 0.442; H -1.936 -1.226 -1.387; H -2.219 -1.501 0.113; H 1.865 1.411 1.334; H 2.131 1.623 -0.181", "its_clusters_with_outer_waters": [{"hydrogen_bonds_given_to_the_outer_waters": 8, "hydrogen_bonds_taken_from_them": 3, "ωB97M-V_charge_on_them_e": 0.51, "B3LYP-D4_bonds_to_the_centre_Å": {"F": [1.887, 1.889], "H₂O": [2.047, 2.054, 2.068, 2.079]}, "ωB97M-V_chemical_potential_less_that_with_no_outer_waters_kJ_per_mol": -45.8}], "the_first_cluster's_B3LYP-D4_atoms_Å": "V 0.000 0.000 0.000; F 1.239 -1.240 -0.704; F 0.222 -0.523 1.799; O -0.331 0.736 -1.888; O -1.393 1.378 0.593; O -1.490 -1.412 -0.250; O 1.558 1.357 0.230; H 0.347 0.655 -2.616; H -1.250 0.670 -2.282; H -2.323 1.304 0.251; H -1.190 2.347 0.669; H -1.768 -1.641 -1.178; H -2.316 -1.356 0.296; H 1.491 2.029 0.961; H 1.882 1.842 -0.573; O -3.672 -1.154 1.338; H -3.151 -0.978 2.167; H -4.226 -1.929 1.515; O -0.840 4.017 0.629; H -0.643 4.036 -0.344; H -1.566 4.641 0.782; O 1.630 0.657 -3.689; H 1.456 0.701 -4.641; H 2.118 -0.193 -3.520; O 1.260 3.197 2.162; H 0.527 3.671 1.704; H 1.988 3.835 2.217; O -2.807 0.768 -2.834; H -2.745 1.656 -3.264; H -3.301 0.895 -1.993; O -1.962 -0.668 3.369; H -1.137 -0.582 2.836; H -2.076 0.193 3.799; O 2.407 2.675 -2.008; H 3.343 2.920 -2.058; H 2.264 2.001 -2.714; O -3.908 0.998 -0.293; H -4.586 1.642 -0.038; H -4.038 0.211 0.288; O 2.751 -1.635 -2.847; H 2.259 -1.550 -1.996; H 3.688 -1.570 -2.610; O -0.276 3.556 -1.972; H 0.685 3.652 -2.123; H -0.361 2.586 -1.833; O -2.267 3.232 -3.924; H -2.941 3.925 -3.848; H -1.551 3.501 -3.306; O -2.321 -1.957 -2.753; H -1.600 -2.243 -3.335; H -2.517 -1.033 -3.021"}, {"species": "[VF₂(H₂O)₄]", "spin": "quartet", "spins_tried": ["quartet"], "ωB97M-V_⟨S²⟩": 3.753, "coordination_number": 6, "shape": "octahedral", "opposite_each_other": ["F and H₂O", "F and H₂O", "H₂O and H₂O"], "bonds_to_the_centre": [{"donor": "F", "B3LYP-D4_lengths_Å": [2.025, 2.026], "ωB97M-V_bond_orders": [0.34, 0.34]}, {"donor": "H₂O", "B3LYP-D4_lengths_Å": [2.205, 2.206, 2.217, 2.218], "ωB97M-V_bond_orders": [0.22, 0.22, 0.2, 0.2]}], "ωB97M-V_charges_e": {"V": 1.15, "F, on average": -0.8, "H₂O, on average": 0.11}, "ωB97M-V_spin_on_the_centre": 2.91, "most_positive_proton": {"on": "O", "ωB97M-V_charge_e": 0.428, "B3LYP-D4_bond_length_Å": 0.97}, "ωB97M-V_levels_eV": {"highest filled": -6.587, "lowest empty": 0.538}, "ωB97M-V_dipole_D": 16.13, "ωB97M-V_SMD_solvation_energy_kJ_per_mol": -250.5, "B3LYP-D4_zero_point_energy_kJ_per_mol": 260.4, "symmetry_number": 2, "searched": {"relaxations by the learned potential": 132, "constitutions ranked by DFT": 5, "forms that DFT began to relax": 6}, "B3LYP-D4_harmonic_wavenumbers_cm⁻¹": "42i 59 79 94 102 103 105 111 115 128 135 164 166 268 280 304 323 360 361 371 376 408 413 490 497 514 515 1577 1578 1579 1580 3754 3755 3758 3760 3826 3828 3830 3830", "B3LYP-D4_atoms_Å": "V 0.000 0.000 0.000; F 0.581 0.189 -1.930; F -1.987 0.225 -0.324; O 2.122 -0.382 0.515; O 0.270 2.173 0.261; O -0.433 -0.111 2.172; O -0.238 -2.183 -0.206; H 2.505 0.146 1.234; H 0.800 2.597 -0.433; H 0.382 -2.735 0.297; H -1.378 -0.068 2.389; H -1.119 -2.527 0.014; H 0.666 2.468 1.097; H -0.103 -0.893 2.643; H 2.734 -0.272 -0.231", "its_clusters_with_outer_waters": [{"hydrogen_bonds_given_to_the_outer_waters": 8, "hydrogen_bonds_taken_from_them": 7, "ωB97M-V_charge_on_them_e": 0.05, "B3LYP-D4_bonds_to_the_centre_Å": {"F": [2.063, 2.112], "H₂O": [2.174, 2.187, 2.197, 2.202]}, "ωB97M-V_chemical_potential_less_that_with_no_outer_waters_kJ_per_mol": -64.2}], "the_first_cluster's_B3LYP-D4_atoms_Å": "V 0.000 0.000 0.000; F 0.405 0.550 -1.946; F -2.056 0.314 -0.370; O 2.111 -0.371 0.432; O 0.161 2.066 0.655; O -0.434 -0.501 2.094; O -0.193 -2.119 -0.568; H 2.296 -1.057 1.127; H -0.076 2.747 -0.025; H 0.472 -2.412 -1.252; H -1.359 -0.233 2.306; H -1.085 -2.271 -0.965; H 1.079 2.277 0.944; H -0.388 -1.469 2.251; H 2.679 -0.618 -0.340; O -3.056 0.356 2.073; H -3.169 1.268 2.379; H -2.811 0.430 1.118; O 0.053 -3.222 1.892; H -0.076 -3.012 0.933; H -0.424 -4.045 2.070; O 2.639 1.244 -2.998; H 1.760 1.078 -2.547; H 2.915 2.138 -2.747; O 3.591 -0.978 -1.773; H 4.552 -1.084 -1.710; H 3.431 -0.138 -2.273; O -2.748 -1.970 -1.505; H -3.417 -2.431 -0.978; H -2.652 -1.079 -1.085; O 0.108 -1.025 -4.057; H 0.733 -0.604 -4.687; H 0.127 -0.422 -3.272; O 1.565 -2.774 -2.502; H 2.353 -2.230 -2.282; H 1.082 -2.234 -3.176; O 2.558 -2.245 2.337; H 3.259 -2.864 2.082; H 1.717 -2.754 2.250; O -0.582 3.838 -1.278; H -1.358 3.330 -1.629; H -0.955 4.656 -0.917; O -2.578 2.192 -2.133; H -3.477 2.511 -1.966; H -2.429 1.471 -1.469; O 2.064 0.381 -5.550; H 2.368 0.763 -4.693; H 2.792 -0.188 -5.842; O 2.816 2.091 1.428; H 2.727 1.176 1.068; H 3.424 2.543 0.825"}], "run_times": ["a search by a learned potential (OrbMol-v2, with a cheap continuum), with single points and forces by B3LYP-D4 in C-PCM water in PySCF, 2 runs (18 atoms): 162 to 233 s each on 8 vCPUs (Intel Xeon).", "relaxation of the likeliest forms by B3LYP-D4 in C-PCM water, in PySCF, 2 runs (18 atoms): 519 to 718 s each on 8 vCPUs (Intel Xeon).", "a search by a learned potential (OrbMol-v2, with a cheap continuum), with single points by B3LYP-D4 in C-PCM water in PySCF (3 atoms): 18 s on 8 vCPUs (AMD EPYC).", "relaxation of the likeliest forms by B3LYP-D4 in C-PCM water, in PySCF (3 atoms): 17 s on 4 vCPUs (AMD EPYC).", "vibrations by B3LYP-D4 in C-PCM water, in PySCF, 2 runs (2 to 3 atoms): 5 to 7 s each on 4 vCPUs (AMD EPYC).", "def2-TZVPD single points in PySCF, in four functionals in SMD water, and in ωB97M-V also in C-PCM and a vacuum, 7 runs (2 to 15 atoms): 5 to 537 s each on 4 vCPUs (AMD EPYC, Intel Xeon).", "vibrations by B3LYP-D4 in C-PCM water, in PySCF, 2 runs (15 atoms): 149 to 208 s each on 16 vCPUs (AMD EPYC).", "a search of outer waters by a learned potential (OrbMol-v2, with a cheap continuum), 2 runs (51 atoms): 1,027 to 1,150 s each on 32 vCPUs (AMD EPYC).", "relaxation with outer waters by B3LYP-D4 in C-PCM water, in PySCF, 3 runs (51 atoms): 905 to 1,219 s each on 16 vCPUs (AMD EPYC, Intel Xeon).", "vibrations with outer waters by B3LYP-D4 in C-PCM water, in PySCF, 6 runs (51 atoms): 1,559 to 1,746 s each on 32 vCPUs (AMD EPYC, Intel Xeon).", "def2-TZVPD single points in PySCF, in three functionals in SMD water, 2 runs (51 atoms): 868 to 1,689 s each on 16 vCPUs (AMD EPYC).", "a search of outer waters by a learned potential (OrbMol-v2, with a cheap continuum), with a closed-shell stand-in for the centre (51 atoms): 1,005 s on 32 vCPUs (Intel Xeon).", "relaxation by B3LYP-D4 in C-PCM water, in PySCF (2 atoms): 17 s on 4 vCPUs (AMD EPYC)."]}